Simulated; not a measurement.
{"formula": "VSbTe4", "space_group": "C2/m", "property": "Mössbauer parameters", "of": {"nucleus": "121Sb"}, "method": {"name": "r²SCAN+rVV10", "program": "dft", "known_error": "In our tests its isomer shifts missed 16 measured ones by 0.5 mm/s on average, and its quadrupole couplings missed 83 measured ones of various elements, three of them Sb's, by 10% in the median."}, "notes": ["The parameters are for atoms at rest. Velocities are for the γ ray of 37.13 keV. The coupling is eQVzz, for the ground level's tabulated quadrupole moment Q of −543 mb (Stone, IAEA, INDC(NDS)-0833, 2021).", "The hyperfine field rests on the calculated magnetic order, leaves out its orbital and dipolar parts, and isn't given as a value. At Sb in Pd₂MnSb it was 15% too large (Phys. Rev. C 13, OSTI 7362589).", "The isomer shift is against InSb, from the density at the nucleus by a straight line that is fitted to the measured shifts of 16 sites. In our tests that line put InSb itself at +0.47 mm/s, and not at zero. How well it ranks similar crystals hasn't been tested.", "Spin–orbit coupling is left out, which can move the gradients at and beside Sb and Te. In our tests it moved some heavy elements' by next to nothing, and Bi's in Bi₂Se₃ by over half.", "The gradients are those of the magnetic state, whose order, uneven filling of the orbitals or slight distortion can give a site a gradient or an asymmetry that the structure's symmetry forbids.", "The remaining notes are on the crystal's structure and ground state.", "r²SCAN+rVV10 can give a metal moments that are too large, or that the real one lacks, and can choose the wrong order."], "caution": "The crystal's structure or ground state is in some doubt; see the notes after the results.", "values": {"sites": {"Sb": {"isomer_shift_mm_per_s": -2.59, "quadrupole_coupling_mm_per_s": -1.87, "Vzz_1e21_V_per_m2": 4.26, "asymmetry": 0.61, "Vzz_axis": "at 44° to its shortest bond (to Te)", "contact_hyperfine_field_T": null}}}, "structure": {"cell": {"a": 13.264, "b": 3.783, "c": 7.26, "beta": 99.1}, "sites": [["V", "2a", 0, 0, 0], ["Sb", "2d", 0, 0.5, 0.5], ["Te", "4i", 0.1304, 0, 0.3342], ["Te", "4i", 0.3765, 0, 0.1233]], "relaxed_in": "r²SCAN+rVV10", "starting_structure": "a calculated one from the Alexandria database"}, "ground_state": {"method": "r²SCAN+rVV10", "program": "dft", "energy_above_hull_meV_per_atom": 88, "magnetic_order": "ferromagnetic", "kind_of_order_is_decided_in_this_method": false}, "notes_on_the_results": {"notes": ["At Sb the calculation gives a contact hyperfine field of −45.1 T, counted as positive along the crystal's net spin moment.", "By Löwdin's projections, Sb's valence shell holds 1.75 s and 2.85 p electrons, of which the p orbital along the axis of Vzz holds 0.92 electrons, and the two across it 0.96 each on average. These counts move charge from anions to cations, so they compare only between sites with like neighbours, and to about 0.03 electron. In our tests an imbalance of under 0.2 electron followed the gradient poorly. In a few test crystals an s electron was worth about −19 mm/s of shift, and a p electron +1.", "The remaining notes are on the crystal's structure and ground state.", "The magnetic order is undecided, since the lowest states are too close to rank with confidence."]}, "run_times": {"this_property": ["r²SCAN+rVV10 single point with electric field gradients, 2 runs (6 atoms, spin-polarised): 82 s (1,120 k-points) and 1.9 min (2,400 k-points) on 16 vCPUs (AMD EPYC).", "r²SCAN+rVV10 single point (6 atoms, 540 k-points, spin-polarised): 35 s on 16 vCPUs (AMD EPYC).", "Together these used 62 vCPU-minutes."]}}